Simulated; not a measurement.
{"formula": "InGaAs2", "space_group": "I-42d", "property": "large polarons", "method": {"name": "r²SCAN+rVV10, by Fröhlich's model and Feynman's solution of it, from the band masses, the Born charges and the vibrations at Γ, with the response to a field in r²SCAN", "program": "dft", "known_error": "In our tests on six simple semiconductors and halides, the electrons' coupling lay within 20% of the value that follows from measurements in five (listed by Devreese, arXiv:cond-mat/0004497) and was half of it in CuCl (whose measured phonon we took from memory), and holes, edges of d or f bands and compounds of Pb, Bi or Po weren't tested."}, "notes": ["Spin–orbit coupling is left out. Where an edge is made of the levels of In or As, other than s levels, it can change that carrier's mass severalfold, and the other values change with the mass.", "Masses are in electron masses, at the polar phonons' energy from each band edge, and α is the Fröhlich coupling. The model leaves out short-range forces, which can trap a carrier whatever its α."], "caution": "Some of these results are doubtful; see the notes after them.", "values": {"electron_frohlich_coupling": 0.052, "electron_polaron_binding_meV": 1.6, "electron_polaron_mass_m_e": 0.035, "hole_frohlich_coupling": 0.179, "hole_polaron_binding_meV": 5.6, "hole_polaron_mass_m_e": 0.41, "mean_longitudinal_polar_phonon_meV": 31}, "structure": {"cell": {"a": 5.875, "c": 11.656}, "sites": [["In", "4a", 0, 0, 0], ["Ga", "4b", 0, 0, 0.5], ["As", "8d", 0.2757, 0.25, 0.125]], "relaxed_in": "r²SCAN+rVV10", "starting_structure": "a calculated one from the Alexandria database"}, "ground_state": {"method": "r²SCAN+rVV10", "program": "dft", "energy_above_hull_meV_per_atom": 8, "magnetic_order": "none"}, "notes_on_the_results": {"notes": ["ε∞ is 12.30 and ε₀ is 14.8, and 1/ε∞ − 1/ε₀, as a mean over directions, is 0.0136. The longitudinal polar modes that screen most lie between 28 and 34 meV.", "Electrons, at Γ: the conductivity mass is 0.035, and α uses ⟨√m⟩² = 0.033. Summed over the polar modes, α is 0.05, and with a mean phonon of 31 meV the length √(ħ/2mω) is 61.2 Å. The polaron is bound by 1.6 meV, and its mass is 0.035.", "Holes, at Γ: the conductivity mass is 0.40, and α uses ⟨√m⟩² = 0.39, over 3 bands. Summed over the polar modes, α is 0.18, and with a mean phonon of 31 meV the length √(ħ/2mω) is 17.7 Å. The polaron is bound by 5.6 meV, and its mass is 0.41. By direction and band, the masses run from about 0.030 to 1.7 or more, so one mass stands for them only roughly.", "Each band within 0.12 eV of an edge is calculated out to 0.4 Å⁻¹ from it, and interpolated smoothly between the calculated directions. The conductivity mass is from the carriers' mean squared speed in those bands, by Boltzmann's weights. Their kT is set to two fifths of the phonons' energy, so that a parabolic band's current would be carried at that energy.", "For the coupling and the range of masses, a band is taken as a parabola in each direction, which understates α and the polaron's mass where it flattens further out. Where it doesn't reach the phonons' energy, the parabola is fitted where it comes nearest to that, and is rough. In the coupling, a split-off band counts by its Boltzmann factor at 300 K, or is left out if it's over 0.04 eV away and flat in some direction. A polaron's mass is the conductivity mass times the factor that Feynman's whole solution gives for the ellipsoid that best fits its band.", "With so narrow a calculated gap, ε∞ and a light band's mass can be far off, and the polarons' values with them.", "The remaining notes are on the crystal's structure and ground state.", "Only estimates put some other structures of this formula higher, so one may still be lower. They rest partly on a stored DFT result in the DFT code's r²SCAN, shifted by a fit to the scale of the DFT code's r²SCAN+rVV10, and partly on a structure that a learned potential relaxed, and DFT didn't.", "At its size, the gap in r²SCAN+rVV10 is typically 20 to 40% too narrow, by our tests, and can be under half the real one."]}, "run_times": {"this_property": ["r²SCAN+rVV10 finite-difference Γ-point phonons with their ground state (8 atoms, 200 k-points): 3.7 min on 16 vCPUs (Intel Xeon).", "r²SCAN DFPT permittivity and Born charges with their ground state, 2 runs (8 atoms): 42 min (200 k-points, 6,240-point k-mesh for the field's response in a reduced basis) and 1.7 h (800 k-points, 10,800-point k-mesh for the field's response in a reduced basis) on 32 vCPUs.", "r²SCAN+rVV10 single point with band energies (8 atoms, 147 k-points, bands at 49 k-points): 23 s on 4 vCPUs (AMD EPYC).", "Together these used 79 vCPU-hours."]}}